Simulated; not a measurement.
{"formula": "RhTeCl", "space_group": "C2/m", "property": "dielectric response", "method": {"name": "r²SCAN perturbation theory for the field, and r²SCAN+rVV10 finite displacements for the vibrations, at 0 K", "program": "dft", "known_error": "In our tests against measurements, in r²SCAN, electronic permittivities over 5, in transition metals' compounds, were typically 16% too high (12 crystals), and static ones under 20 in those compounds were 13% off (10, mostly measured at room temperature)."}, "notes": ["In our tests on crystals that have gaps under 1.5 eV and no Pb or Bi, the electronic permittivity was up to 40% off.", "The indices and the reflectance, at normal incidence, hold well below the gap and above the vibrations, and the polarisability is by Clausius and Mossotti's relation. A single permittivity is a mean over directions, and the single index and the reflectance follow from the mean electronic permittivity. The principal indices are listed lowest first, and the birefringence is their spread.", "Tensors have x along a and y in the plane of a and b, and a Born tensor is that of the atom at its site's listed position, with a row for each direction of the field.", "The listed frequencies are harmonic, at Γ and transverse, with each degenerate set given once. Stability away from Γ wasn't calculated.", "The values leave out spin–orbit coupling."], "caution": "Some of these results are doubtful; see the notes after them.", "values": {"static_permittivity": 13.3, "electronic_permittivity": 9.9, "ionic_permittivity": 3.36, "refractive_index": 3.15, "principal_refractive_indices": [2.689, 3.262, 3.44], "birefringence": 0.751, "reflectance_below_the_gap": 0.268, "electronic_polarisability_Å3_per_formula_unit": 12.5, "static_permittivity_tensor": [[10.8, 0, -2.9], [0, 17.3, 0], [-2.9, 0, 11.6]], "electronic_permittivity_tensor": [[9.11, 0, -1.7], [0, 11.8, 0], [-1.7, 0, 8.76]], "born_charges_e": [{"site": "Rh", "mean": 0.71, "tensor": [[0.43, 0, -0.82], [0, 0.38, 0], [-0.52, 0, 1.32]]}, {"site": "Te", "mean": 1.2, "tensor": [[0.84, 0, 0.09], [0, 1.84, 0], [0.06, 0, 0.9]]}, {"site": "Cl", "mean": -1.9, "tensor": [[-1.27, 0, 0.73], [0, -2.22, 0], [0.46, 0, -2.22]]}], "infrared_active_frequencies_cm-1": [146, 157, 199, 219, 224, 249], "permittivity_that_each_adds": [1.83, 0.4, 0.96, 0.01, 0.02, 0.14], "other_optical_frequencies_cm-1": [84, 101, 152, 165, 177, 208, 218, 227, 246], "highest_polar_longitudinal_frequency_cm-1": 258}, "measured": ["Measured on RhTeCl (C2/m): highest zone-centre phonon 252 cm⁻¹ (powder, film, 295 K, far-infrared transmission)."], "structure": {"cell": {"a": 13.031, "b": 3.665, "c": 6.661, "beta": 118.63}, "sites": [["Rh", "4i", 0.2485, 0, 0.2532], ["Te", "4i", 0.3664, 0, 0.0348], ["Cl", "4i", 0.1316, 0, 0.464]], "relaxed_in": "r²SCAN+rVV10", "starting_structure": "a calculated one from the Materials Project"}, "ground_state": {"method": "r²SCAN+rVV10", "program": "dft", "energy_above_hull_meV_per_atom": 0, "magnetic_order": "none"}, "notes_on_the_results": {"notes": ["Light that passes straight through the layers has indices of 3.181 and 3.440, which differ by 0.260. The least direct gap is only 0.96 eV in r²SCAN+rVV10, whose gaps are usually too narrow, so the electronic permittivity and the figures that grow with it may be too large. In our tests r²SCAN's ε∞ was 7% above measurement in GaAs, but 29% in Cu₂O, whose band edge has d states.", "For a field straight across the layers the static permittivity is 8.52. Of the 3.36 that the ions add to the mean permittivity, 1.83 comes from the vibration at 146 cm⁻¹ (kinetic energy 79% Cl and 21% Te), 0.96 from that at 199 cm⁻¹ (80% Cl and 20% Te) and 0.40 from that at 157 cm⁻¹ (66% Cl and 32% Te). The polar vibrations' mean frequency, weighted by what each adds and taken over inverse squares, is 161 cm⁻¹.", "The lowest optical vibration's kinetic energy is 50% Te and 42% Rh, and the highest one's 61% Rh and 32% Te.", "The structure's symmetry forbids piezoelectricity.", "The remaining notes are on the crystal's structure and ground state.", "In our tests on compounds of Rh, Ir, Pd, Pt or Au with oxygen or a halogen, so narrow a gap in r²SCAN+rVV10 was typically 45 to 65% narrower than HSE06's, which may itself be too wide."]}, "run_times": {"this_property": ["r²SCAN+rVV10 finite-difference Γ-point phonons with their ground state (6 atoms, 200 k-points): 72 s on 16 vCPUs (Intel Xeon).", "r²SCAN DFPT permittivity and Born charges with their ground state (6 atoms, 200 k-points, further k-points of its own for the field's response): 39 s on 16 vCPUs (AMD EPYC).", "Together these used 30 vCPU-minutes."]}}